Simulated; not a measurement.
{"material": "amorphous Zn₀.₈Ti₀.₂O₁.₂ on GaN", "family": "amorphous insulators on GaN and silicon carbide", "design": {"channel": "GaN", "host": "Zn", "guest": "Ti", "share": 0.2, "nitrogen": 0}, "what": "one periodic stack of amorphous Zn₀.₈Ti₀.₂O₁.₂ and GaN(0001), with two interfaces", "formula": "Ga120Ti12Zn48H18N120O81", "method": "Quenched from the melt with the learned potential PET-MAD, and partly relaxed in r²SCAN with the channel's inner planes held. The barriers use this stack's line-up, HSE06 edges for the channel, and dielectric-dependent PBE0 edges for the vibrating glass. The channel is two mirrored halves, whose backs are capped with hydrogen and face each other across a gap.", "check_against_measurements": {"summary": "Barriers for holes were compared with 18 photoemission values from three groups, mostly of simple oxides on GaN. A change of insulator within one group's values was 0.63 eV off, against 1.03 eV for predicting no change, but among the metal oxides alone it was hardly better than predicting no change. Barriers for electrons failed the same check (1.6 eV off, no better than no change), and oxynitrides, the interface's own dipole and the other properties are unchecked.", "properties": {"barrier for holes": {"bar": "missed, with an error in a change of 0.63 eV, where 0.5 was allowed and predicting no change gives 1.03", "least_change_taken_as_resolved": "0.65 eV"}}, "failed": {"barrier for electrons": "an error in a change of 1.63 eV, against a bar of 0.50 and 1.60 for predicting no change"}}, "known_limit": "Against 12 measured cases on GaN and SiC, ten of this method's conduction edges were within about 0.8 eV, as often high as low. MgO's was about 3 eV too low, and that of an oxide of Al and Ti 1.5 eV too high. So a change in the barrier for electrons between insulators was no better than predicting none.", "caveats": ["By our own rule, a cell is partly crystallised if its cations' strongest Bragg peak is over half a perfect crystal's. Glassy ones have 0.15 to 0.4 of it, and some lie between.", "The hybrid's gaps of these glasses can miss those of real films by about 2 eV either way. Silica's is 9.9 eV against a measured 8.9 (Afanas'ev and Stesmans, 2000), and MgO's barriers on GaN are 2.3 eV for holes and 0.1 for electrons, against a measured 1.2 and 2.8 (Supardan and colleagues, 2019)."], "against_photoemission": "This very pair wasn't compared. In the check's ZnO on GaN, the barrier for holes is 0.71 eV below one group's measured value. This design may miss by another amount.", "quench_ps": 13.8, "partly_crystallised": false, "strongest_bragg_peak_of_the_cations": 0.402, "barriers_ev": {"electrons": 0.407, "holes": 0.402}, "r2scan_gap_at_one_k_point_ev": 1.863, "largest_force_left_ev_angstrom": 0.085, "structure_from_learned_potential": {"lattice_angstrom": [[9.567, 5.524, 0.0], [-9.567, 5.524, 0.0], [0.0, 0.0, 48.976]], "sites_fractional": [["Ga", 0.0054, 0.5054, 0.5744], ["Ga", 0.1664, 0.8384, 0.5716], ["Ga", 0.9948, 0.9986, 0.5712], ["Ga", 0.1677, 0.3324, 0.5737], ["Ga", 0.3366, 0.669, 0.5729], ["Ga", 0.3329, 0.1645, 0.5729], ["Ga", 0.5017, 0.5041, 0.5725], ["Ga", 0.665, 0.8326, 0.5713], ["Ga", 0.5025, 0.0014, 0.5712], ["Ga", 0.67, 0.3363, 0.5717], ["Ga", 0.8366, 0.6703, 0.5736], ["Ga", 0.8341, 0.1704, 0.573], ["N", 0.1704, 0.6718, 0.5604], ["N", 0.3345, 0.0013, 0.5593], ["N", 0.166, 0.1648, 0.56], ["N", 0.3336, 0.5008, 0.56], ["N", 0.4996, 0.8332, 0.5588], ["N", 0.4995, 0.3344, 0.5604], ["N", 0.6698, 0.6668, 0.5596], ["N", 0.8309, 0.0022, 0.5591], ["N", 0.6685, 0.17, 0.559], ["N", 0.8377, 0.5044, 0.5604], ["N", 0.9988, 0.834, 0.5591], ["N", 0.0032, 0.3375, 0.5608], ["Ga", 0.1671, 0.667, 0.5202], ["Ga", 0.3335, 0.0003, 0.5195], ["Ga", 0.1669, 0.1668, 0.52], ["Ga", 0.3332, 0.5, 0.52], ["Ga", 0.4996, 0.8329, 0.5194], ["Ga", 0.4998, 0.3334, 0.5201], ["Ga", 0.6674, 0.6665, 0.5197], ["Ga", 0.8329, 0.0006, 0.5195], ["Ga", 0.6673, 0.1671, 0.5195], ["Ga", 0.8345, 0.501, 0.5202], ["Ga", 0.9994, 0.833, 0.5194], ["Ga", 0.0006, 0.3341, 0.5205], ["N", 0.0, 0.5, 0.5068], ["N", 0.1667, 0.8333, 0.5068], ["N", 0.0, 0.0, 0.5068], ["N", 0.1667, 0.3333, 0.5068], ["N", 0.3333, 0.6667, 0.5068], ["N", 0.3333, 0.1667, 0.5068], ["N", 0.5, 0.5, 0.5068], ["N", 0.6667, 0.8333, 0.5068], ["N", 0.5, 0.0, 0.5068], ["N", 0.6667, 0.3333, 0.5068], ["N", 0.8333, 0.6667, 0.5068], ["N", 0.8333, 0.1667, 0.5068], ["Ga", 0.0, 0.5, 0.4668], ["Ga", 0.1667, 0.8333, 0.4668], ["Ga", 0.0, 0.0, 0.4668], ["Ga", 0.1667, 0.3333, 0.4668], ["Ga", 0.3333, 0.6667, 0.4668], ["Ga", 0.3333, 0.1667, 0.4668], ["Ga", 0.5, 0.5, 0.4668], ["Ga", 0.6667, 0.8333, 0.4668], ["Ga", 0.5, 0.0, 0.4668], ["Ga", 0.6667, 0.3333, 0.4668], ["Ga", 0.8333, 0.6667, 0.4668], ["Ga", 0.8333, 0.1667, 0.4668], ["N", 0.1667, 0.6667, 0.4538], ["N", 0.3333, 1.0, 0.4538], ["N", 0.1667, 0.1667, 0.4538], ["N", 0.3333, 0.5, 0.4538], ["N", 0.5, 0.8333, 0.4538], ["N", 0.5, 0.3333, 0.4538], ["N", 0.6667, 0.6667, 0.4538], ["N", 0.8333, 1.0, 0.4538], ["N", 0.6667, 0.1667, 0.4538], ["N", 0.8333, 0.5, 0.4538], ["N", 0.0, 0.8333, 0.4538], ["N", 1.0, 0.3333, 0.4538], ["Ga", 0.1667, 0.6667, 0.4138], ["Ga", 0.3333, 1.0, 0.4138], ["Ga", 0.1667, 0.1667, 0.4138], ["Ga", 0.3333, 0.5, 0.4138], ["Ga", 0.5, 0.8333, 0.4138], ["Ga", 0.5, 0.3333, 0.4138], ["Ga", 0.6667, 0.6667, 0.4138], ["Ga", 0.8333, 1.0, 0.4138], ["Ga", 0.6667, 0.1667, 0.4138], ["Ga", 0.8333, 0.5, 0.4138], ["Ga", 0.0, 0.8333, 0.4138], ["Ga", 1.0, 0.3333, 0.4138], ["N", 0.0, 0.5, 0.4007], ["N", 0.1667, 0.8333, 0.4007], ["N", 0.0, 0.0, 0.4007], ["N", 0.1667, 0.3333, 0.4007], ["N", 0.3333, 0.6667, 0.4007], ["N", 0.3333, 0.1667, 0.4007], ["N", 0.5, 0.5, 0.4007], ["N", 0.6667, 0.8333, 0.4007], ["N", 0.5, 0.0, 0.4007], ["N", 0.6667, 0.3333, 0.4007], ["N", 0.8333, 0.6667, 0.4007], ["N", 0.8333, 0.1667, 0.4007], ["Ga", 0.0, 0.5, 0.3608], ["Ga", 0.1667, 0.8333, 0.3608], ["Ga", 0.0, 0.0, 0.3608], ["Ga", 0.1667, 0.3333, 0.3608], ["Ga", 0.3333, 0.6667, 0.3608], ["Ga", 0.3333, 0.1667, 0.3608], ["Ga", 0.5, 0.5, 0.3608], ["Ga", 0.6667, 0.8333, 0.3608], ["Ga", 0.5, 0.0, 0.3608], ["Ga", 0.6667, 0.3333, 0.3608], ["Ga", 0.8333, 0.6667, 0.3608], ["Ga", 0.8333, 0.1667, 0.3608], ["N", 0.1667, 0.6667, 0.3477], ["N", 0.3333, 1.0, 0.3477], ["N", 0.1667, 0.1667, 0.3477], ["N", 0.3333, 0.5, 0.3477], ["N", 0.5, 0.8333, 0.3477], ["N", 0.5, 0.3333, 0.3477], ["N", 0.6667, 0.6667, 0.3477], ["N", 0.8333, 1.0, 0.3477], ["N", 0.6667, 0.1667, 0.3477], ["N", 0.8333, 0.5, 0.3477], ["N", 0.0, 0.8333, 0.3477], ["N", 1.0, 0.3333, 0.3477], ["H", 0.3333, 1.0, 0.3269], ["H", 0.1667, 0.1667, 0.3269], ["H", 0.3333, 0.5, 0.3269], ["H", 0.5, 0.8333, 0.3269], ["H", 0.6667, 0.6667, 0.3269], ["H", 0.6667, 0.1667, 0.3269], ["H", 0.8333, 0.5, 0.3269], ["H", 0.0, 0.8333, 0.3269], ["H", 1.0, 0.3333, 0.3269], ["Ga", 0.0055, 0.5041, 0.0013], ["Ga", 0.1721, 0.8377, 0.9994], ["Ga", 0.0003, 0.9971, 0.0003], ["Ga", 0.1695, 0.3313, 0.9989], ["Ga", 0.3353, 0.6657, 0.0006], ["Ga", 0.3352, 0.1662, 0.0004], ["Ga", 0.5051, 0.501, 0.9996], ["Ga", 0.6673, 0.8352, 0.9998], ["Ga", 0.501, 0.0031, 0.0001], ["Ga", 0.6728, 0.3359, 0.9998], ["Ga", 0.8368, 0.6677, 0.9992], ["Ga", 0.836, 0.1663, 0.0004], ["N", 0.1713, 0.6711, 0.0134], ["N", 0.3355, 0.0021, 0.0139], ["N", 0.1671, 0.1662, 0.0127], ["N", 0.3355, 0.497, 0.0123], ["N", 0.5012, 0.8353, 0.0131], ["N", 0.5043, 0.3345, 0.0127], ["N", 0.6696, 0.6678, 0.0126], ["N", 0.8352, 0.0005, 0.0133], ["N", 0.6704, 0.1685, 0.0129], ["N", 0.8361, 0.5023, 0.0133], ["N", 0.0025, 0.832, 0.0129], ["N", 0.0046, 0.3335, 0.0127], ["Ga", 0.1676, 0.668, 0.053], ["Ga", 0.3335, 1.0, 0.0532], ["Ga", 0.1667, 0.1667, 0.0528], ["Ga", 0.3335, 0.4993, 0.0527], ["Ga", 0.5004, 0.8339, 0.0528], ["Ga", 0.5007, 0.3336, 0.0527], ["Ga", 0.6673, 0.6669, 0.0526], ["Ga", 0.8335, 1.0, 0.053], ["Ga", 0.667, 0.1669, 0.0529], ["Ga", 0.8334, 0.5005, 0.053], ["Ga", 0.0005, 0.8328, 0.0527], ["Ga", 0.0008, 0.3331, 0.0528], ["N", 0.0, 0.5, 0.0661], ["N", 0.1667, 0.8333, 0.0661], ["N", 0.0, 0.0, 0.0661], ["N", 0.1667, 0.3333, 0.0661], ["N", 0.3333, 0.6667, 0.0661], ["N", 0.3333, 0.1667, 0.0661], ["N", 0.5, 0.5, 0.0661], ["N", 0.6667, 0.8333, 0.0661], ["N", 0.5, 0.0, 0.0661], ["N", 0.6667, 0.3333, 0.0661], ["N", 0.8333, 0.6667, 0.0661], ["N", 0.8333, 0.1667, 0.0661], ["Ga", 0.0, 0.5, 0.1061], ["Ga", 0.1667, 0.8333, 0.1061], ["Ga", 0.0, 0.0, 0.1061], ["Ga", 0.1667, 0.3333, 0.1061], ["Ga", 0.3333, 0.6667, 0.1061], ["Ga", 0.3333, 0.1667, 0.1061], ["Ga", 0.5, 0.5, 0.1061], ["Ga", 0.6667, 0.8333, 0.1061], ["Ga", 0.5, 0.0, 0.1061], ["Ga", 0.6667, 0.3333, 0.1061], ["Ga", 0.8333, 0.6667, 0.1061], ["Ga", 0.8333, 0.1667, 0.1061], ["N", 0.1667, 0.6667, 0.1191], ["N", 0.3333, 1.0, 0.1191], ["N", 0.1667, 0.1667, 0.1191], ["N", 0.3333, 0.5, 0.1191], ["N", 0.5, 0.8333, 0.1191], ["N", 0.5, 0.3333, 0.1191], ["N", 0.6667, 0.6667, 0.1191], ["N", 0.8333, 1.0, 0.1191], ["N", 0.6667, 0.1667, 0.1191], ["N", 0.8333, 0.5, 0.1191], ["N", 0.0, 0.8333, 0.1191], ["N", 1.0, 0.3333, 0.1191], ["Ga", 0.1667, 0.6667, 0.1591], ["Ga", 0.3333, 1.0, 0.1591], ["Ga", 0.1667, 0.1667, 0.1591], ["Ga", 0.3333, 0.5, 0.1591], ["Ga", 0.5, 0.8333, 0.1591], ["Ga", 0.5, 0.3333, 0.1591], ["Ga", 0.6667, 0.6667, 0.1591], ["Ga", 0.8333, 1.0, 0.1591], ["Ga", 0.6667, 0.1667, 0.1591], ["Ga", 0.8333, 0.5, 0.1591], ["Ga", 0.0, 0.8333, 0.1591], ["Ga", 1.0, 0.3333, 0.1591], ["N", 0.0, 0.5, 0.1722], ["N", 0.1667, 0.8333, 0.1722], ["N", 0.0, 0.0, 0.1722], ["N", 0.1667, 0.3333, 0.1722], ["N", 0.3333, 0.6667, 0.1722], ["N", 0.3333, 0.1667, 0.1722], ["N", 0.5, 0.5, 0.1722], ["N", 0.6667, 0.8333, 0.1722], ["N", 0.5, 0.0, 0.1722], ["N", 0.6667, 0.3333, 0.1722], ["N", 0.8333, 0.6667, 0.1722], ["N", 0.8333, 0.1667, 0.1722], ["Ga", 0.0, 0.5, 0.2121], ["Ga", 0.1667, 0.8333, 0.2121], ["Ga", 0.0, 0.0, 0.2121], ["Ga", 0.1667, 0.3333, 0.2121], ["Ga", 0.3333, 0.6667, 0.2121], ["Ga", 0.3333, 0.1667, 0.2121], ["Ga", 0.5, 0.5, 0.2121], ["Ga", 0.6667, 0.8333, 0.2121], ["Ga", 0.5, 0.0, 0.2121], ["Ga", 0.6667, 0.3333, 0.2121], ["Ga", 0.8333, 0.6667, 0.2121], ["Ga", 0.8333, 0.1667, 0.2121], ["N", 0.1667, 0.6667, 0.2252], ["N", 0.3333, 1.0, 0.2252], ["N", 0.1667, 0.1667, 0.2252], ["N", 0.3333, 0.5, 0.2252], ["N", 0.5, 0.8333, 0.2252], ["N", 0.5, 0.3333, 0.2252], ["N", 0.6667, 0.6667, 0.2252], ["N", 0.8333, 1.0, 0.2252], ["N", 0.6667, 0.1667, 0.2252], ["N", 0.8333, 0.5, 0.2252], ["N", 0.0, 0.8333, 0.2252], ["N", 1.0, 0.3333, 0.2252], ["H", 0.3333, 1.0, 0.246], ["H", 0.1667, 0.1667, 0.246], ["H", 0.3333, 0.5, 0.246], ["H", 0.5, 0.8333, 0.246], ["H", 0.6667, 0.6667, 0.246], ["H", 0.6667, 0.1667, 0.246], ["H", 0.8333, 0.5, 0.246], ["H", 0.0, 0.8333, 0.246], ["H", 1.0, 0.3333, 0.246], ["O", 0.1796, 0.0357, 0.9189], ["Zn", 0.8472, 0.502, 0.6282], ["Zn", 0.0292, 0.1626, 0.7786], ["Zn", 0.8478, 0.6497, 0.6796], ["O", 0.3086, 0.0209, 0.8193], ["O", 0.6535, 0.8203, 0.6087], ["Ti", 0.6104, 0.3194, 0.6796], ["Zn", 0.5173, 0.699, 0.7368], ["O", 0.911, 0.3832, 0.7346], ["O", 0.674, 0.8382, 0.9626], ["O", 0.2697, 0.6736, 0.803], ["O", 0.5776, 0.1899, 0.7089], ["O", 0.9113, 0.6622, 0.7158], ["O", 0.6756, 0.3432, 0.6099], ["O", 0.9345, 0.4926, 0.911], ["Zn", 0.9032, 0.8838, 0.8898], ["Zn", 0.8125, 0.9958, 0.6244], ["O", 0.4751, 0.2052, 0.9172], ["Ti", 0.5467, 0.6694, 0.8882], ["Zn", 0.1307, 0.5153, 0.7792], ["O", 0.1225, 0.0818, 0.7972], ["Ti", 0.3016, 0.116, 0.7883], ["Zn", 0.3736, 0.0233, 0.6329], ["O", 0.1725, 0.6706, 0.7513], ["Zn", 0.8567, 0.5082, 0.945], ["O", 0.2778, 0.1839, 0.6993], ["O", 0.5012, 0.8391, 0.7603], ["O", 0.1928, 0.8616, 0.9618], ["O", 0.506, 0.7964, 0.8705], ["O", 0.3363, 0.6565, 0.9632], ["O", 0.3581, 0.5147, 0.7208], ["O", 0.8572, 0.0739, 0.7579], ["O", 0.9708, 0.7633, 0.9054], ["O", 0.4747, 0.2608, 0.801], ["O", 0.6158, 0.8154, 0.8176], ["Ti", 0.4981, 0.1318, 0.8284], ["O", 0.3025, 0.9285, 0.7096], ["Ti", 0.0172, 0.854, 0.6325], ["Zn", 0.1598, 0.1571, 0.6265], ["Zn", 0.5027, 0.3373, 0.6226], ["O", 0.5088, 0.512, 0.6111], ["Zn", 0.9997, 0.3438, 0.9501], ["Zn", 0.6615, 0.1584, 0.9453], ["Zn", 0.0241, 0.5844, 0.7237], ["O", 0.7796, 0.4536, 0.6651], ["Zn", 0.8693, 0.9277, 0.7356], ["O", 0.328, 0.8429, 0.6505], ["O", 0.9949, 0.9857, 0.9626], ["Zn", 0.4049, 0.3907, 0.6921], ["Zn", 0.6524, 0.0217, 0.7734], ["O", 0.0081, 0.5038, 0.9643], ["Zn", 0.4572, 0.7052, 0.7937], ["O", 0.3091, 0.4739, 0.6662], ["O", 0.9088, 0.8698, 0.85], ["O", 0.8764, 0.5551, 0.8572], ["Zn", 0.3624, 0.8419, 0.8816], ["O", 0.6826, 0.3414, 0.9613], ["Zn", 0.8991, 0.5806, 0.8169], ["Ti", 0.9894, 0.6293, 0.8869], ["Zn", 0.6726, 0.4759, 0.8523], ["O", 0.707, 0.7605, 0.9086], ["Ti", 0.6062, 0.9412, 0.8424], ["O", 0.5981, 0.5937, 0.8612], ["O", 0.8406, 0.6666, 0.9604], ["O", 0.48, 0.5602, 0.7734], ["Ti", 0.7016, 0.8711, 0.6857], ["O", 0.586, 0.2793, 0.853], ["Zn", 0.547, 0.28, 0.7398], ["Zn", 0.726, 0.5927, 0.7298], ["Zn", 0.8172, 0.102, 0.8918], ["O", 0.6966, 0.4572, 0.7595], ["Zn", 0.5, 0.8441, 0.6301], ["Ti", 0.2492, 0.0613, 0.7264], ["Zn", 0.6785, 0.6822, 0.9453], ["O", 0.6761, 0.9466, 0.6542], ["O", 0.4858, 0.3478, 0.6603], ["O", 0.8485, 0.6863, 0.6129], ["Ti", 0.8077, 0.3745, 0.7644], ["O", 0.0884, 0.0174, 0.6551], ["O", 0.0793, 0.29, 0.7009], ["Zn", 0.3225, 0.4008, 0.7556], ["Zn", 0.7293, 0.7416, 0.8337], ["Zn", 0.0526, 0.9246, 0.8247], ["Zn", 0.5772, 0.4708, 0.7902], ["Zn", 0.0717, 0.1073, 0.6898], ["Zn", 0.8294, 0.9903, 0.9453], ["Zn", 0.3489, 0.8162, 0.9487], ["O", 0.1731, 0.7057, 0.8708], ["O", 0.3365, 0.159, 0.6116], ["O", 0.0185, 0.5389, 0.6117], ["O", 0.9752, 0.9864, 0.6091], ["Zn", 0.5111, 0.336, 0.9467], ["O", 0.3502, 0.9079, 0.9158], ["Zn", 0.1841, 0.6944, 0.627], ["O", 0.3346, 0.178, 0.9631], ["O", 0.71, 0.1666, 0.9082], ["O", 0.3396, 0.6664, 0.6113], ["O", 0.1549, 0.8605, 0.61], ["Zn", 0.6704, 0.6746, 0.629], ["O", 0.839, 0.1668, 0.9617], ["O", 0.4908, 0.0146, 0.9626], ["Ti", 0.33, 0.0459, 0.9337], ["O", 0.6711, 0.1994, 0.7645], ["O", 0.3488, 0.2274, 0.7521], ["Zn", 0.1988, 0.7861, 0.6818], ["O", 0.5423, 0.8568, 0.7011], ["O", 0.1412, 0.3531, 0.7691], ["O", 0.1674, 0.3283, 0.9583], ["O", 0.5075, 0.0021, 0.6085], ["Zn", 0.1819, 0.7909, 0.7811], ["O", 0.7713, 0.0481, 0.855], ["O", 0.7236, 0.5789, 0.8149], ["O", 0.5838, 0.4288, 0.7089], ["O", 0.5923, 0.0524, 0.8118], ["Zn", 0.3294, 0.4964, 0.6274], ["O", 0.7054, 0.7565, 0.725], ["Zn", 0.0235, 0.8369, 0.9427], ["Zn", 0.5795, 0.1858, 0.8869], ["O", 0.0675, 0.9946, 0.7299], ["O", 0.5137, 0.503, 0.9606], ["Zn", 0.1924, 0.7103, 0.8336], ["O", 0.2859, 0.9781, 0.7635], ["O", 0.935, 0.4603, 0.7924], ["O", 0.8261, 0.1652, 0.6105], ["O", 0.4067, 0.5469, 0.9085], ["O", 0.029, 0.743, 0.6584], ["Zn", 0.3521, 0.8407, 0.7396], ["Zn", 0.3434, 0.5078, 0.9446], ["Ti", 0.2129, 0.4736, 0.6957], ["O", 0.7424, 0.7397, 0.6655], ["O", 0.0676, 0.7639, 0.812], ["O", 0.1882, 0.325, 0.6109], ["Zn", 0.1333, 0.1495, 0.9412], ["O", 0.8626, 0.0223, 0.6993], ["O", 0.5518, 0.1427, 0.6576], ["Zn", 0.5106, 0.0106, 0.6907], ["Zn", 0.6728, 0.1696, 0.627], ["Zn", 0.9239, 0.2161, 0.7269], ["O", 0.4819, 0.0127, 0.8587], ["O", 0.1512, 0.5973, 0.6933], ["O", 0.9326, 0.0528, 0.9112]]}, "structure_after_r2scan": {"lattice_angstrom": [[9.567, 5.524, 0.0], [-9.567, 5.524, 0.0], [0.0, 0.0, 48.976]], "sites_fractional": [["Ga", 0.0017, 0.5025, 0.5749], ["Ga", 0.1641, 0.836, 0.5718], ["Ga", 0.9917, 0.9957, 0.5713], ["Ga", 0.1649, 0.3294, 0.5738], ["Ga", 0.334, 0.6658, 0.5734], ["Ga", 0.33, 0.1613, 0.5728], ["Ga", 0.4983, 0.5002, 0.5728], ["Ga", 0.6622, 0.8298, 0.5711], ["Ga", 0.4993, 0.998, 0.5714], ["Ga", 0.6668, 0.3329, 0.5721], ["Ga", 0.8338, 0.6675, 0.5737], ["Ga", 0.831, 0.1676, 0.5735], ["N", 0.1676, 0.6688, 0.5607], ["N", 0.3319, 0.9984, 0.5592], ["N", 0.1633, 0.1622, 0.5599], ["N", 0.331, 0.4982, 0.5601], ["N", 0.4964, 0.8302, 0.5589], ["N", 0.4971, 0.3317, 0.5603], ["N", 0.6667, 0.6636, 0.5596], ["N", 0.8283, 0.0001, 0.5591], ["N", 0.6656, 0.1669, 0.5592], ["N", 0.8347, 0.5014, 0.5605], ["N", 0.9966, 0.8315, 0.5591], ["N", 0.0003, 0.335, 0.561], ["Ga", 0.1669, 0.6667, 0.5204], ["Ga", 0.3332, 1.0, 0.5196], ["Ga", 0.1665, 0.1665, 0.52], ["Ga", 0.3329, 0.4998, 0.5202], ["Ga", 0.4991, 0.8326, 0.5195], ["Ga", 0.4996, 0.3332, 0.5201], ["Ga", 0.6671, 0.666, 0.5198], ["Ga", 0.8326, 0.0005, 0.5196], ["Ga", 0.667, 0.1668, 0.5197], ["Ga", 0.8341, 0.5007, 0.5204], ["Ga", 0.9992, 0.8327, 0.5195], ["Ga", 0.0001, 0.3338, 0.5207], ["N", 0.0, 0.5, 0.5068], ["N", 0.1667, 0.8333, 0.5068], ["N", 0.0, 0.0, 0.5068], ["N", 0.1667, 0.3333, 0.5068], ["N", 0.3333, 0.6667, 0.5068], ["N", 0.3333, 0.1667, 0.5068], ["N", 0.5, 0.5, 0.5068], ["N", 0.6667, 0.8333, 0.5068], ["N", 0.5, 0.0, 0.5068], ["N", 0.6667, 0.3333, 0.5068], ["N", 0.8333, 0.6667, 0.5068], ["N", 0.8333, 0.1667, 0.5068], ["Ga", 0.0, 0.5, 0.4668], ["Ga", 0.1667, 0.8333, 0.4668], ["Ga", 0.0, 0.0, 0.4668], ["Ga", 0.1667, 0.3333, 0.4668], ["Ga", 0.3333, 0.6667, 0.4668], ["Ga", 0.3333, 0.1667, 0.4668], ["Ga", 0.5, 0.5, 0.4668], ["Ga", 0.6667, 0.8333, 0.4668], ["Ga", 0.5, 0.0, 0.4668], ["Ga", 0.6667, 0.3333, 0.4668], ["Ga", 0.8333, 0.6667, 0.4668], ["Ga", 0.8333, 0.1667, 0.4668], ["N", 0.1667, 0.6667, 0.4538], ["N", 0.3333, 1.0, 0.4538], ["N", 0.1667, 0.1667, 0.4538], ["N", 0.3333, 0.5, 0.4538], ["N", 0.5, 0.8333, 0.4538], ["N", 0.5, 0.3333, 0.4538], ["N", 0.6667, 0.6667, 0.4538], ["N", 0.8333, 1.0, 0.4538], ["N", 0.6667, 0.1667, 0.4538], ["N", 0.8333, 0.5, 0.4538], ["N", 0.0, 0.8333, 0.4538], ["N", 1.0, 0.3333, 0.4538], ["Ga", 0.1667, 0.6667, 0.4138], ["Ga", 0.3333, 1.0, 0.4138], ["Ga", 0.1667, 0.1667, 0.4138], ["Ga", 0.3333, 0.5, 0.4138], ["Ga", 0.5, 0.8333, 0.4138], ["Ga", 0.5, 0.3333, 0.4138], ["Ga", 0.6667, 0.6667, 0.4138], ["Ga", 0.8333, 1.0, 0.4138], ["Ga", 0.6667, 0.1667, 0.4138], ["Ga", 0.8333, 0.5, 0.4138], ["Ga", 0.0, 0.8333, 0.4138], ["Ga", 1.0, 0.3333, 0.4138], ["N", 0.0, 0.5, 0.4007], ["N", 0.1667, 0.8333, 0.4007], ["N", 0.0, 0.0, 0.4007], ["N", 0.1667, 0.3333, 0.4007], ["N", 0.3333, 0.6667, 0.4007], ["N", 0.3333, 0.1667, 0.4007], ["N", 0.5, 0.5, 0.4007], ["N", 0.6667, 0.8333, 0.4007], ["N", 0.5, 0.0, 0.4007], ["N", 0.6667, 0.3333, 0.4007], ["N", 0.8333, 0.6667, 0.4007], ["N", 0.8333, 0.1667, 0.4007], ["Ga", 0.0, 0.5, 0.3608], ["Ga", 0.1667, 0.8333, 0.3608], ["Ga", 0.0, 0.0, 0.3608], ["Ga", 0.1667, 0.3333, 0.3608], ["Ga", 0.3333, 0.6667, 0.3608], ["Ga", 0.3333, 0.1667, 0.3608], ["Ga", 0.5, 0.5, 0.3608], ["Ga", 0.6667, 0.8333, 0.3608], ["Ga", 0.5, 0.0, 0.3608], ["Ga", 0.6667, 0.3333, 0.3608], ["Ga", 0.8333, 0.6667, 0.3608], ["Ga", 0.8333, 0.1667, 0.3608], ["N", 0.1667, 0.6667, 0.3477], ["N", 0.3333, 1.0, 0.3477], ["N", 0.1667, 0.1667, 0.3477], ["N", 0.3333, 0.5, 0.3477], ["N", 0.5, 0.8333, 0.3477], ["N", 0.5, 0.3333, 0.3477], ["N", 0.6667, 0.6667, 0.3477], ["N", 0.8333, 1.0, 0.3477], ["N", 0.6667, 0.1667, 0.3477], ["N", 0.8333, 0.5, 0.3477], ["N", 0.0, 0.8333, 0.3477], ["N", 1.0, 0.3333, 0.3477], ["H", 0.3333, 1.0, 0.3269], ["H", 0.1667, 0.1667, 0.3269], ["H", 0.3333, 0.5, 0.3269], ["H", 0.5, 0.8333, 0.3269], ["H", 0.6667, 0.6667, 0.3269], ["H", 0.6667, 0.1667, 0.3269], ["H", 0.8333, 0.5, 0.3269], ["H", 0.0, 0.8333, 0.3269], ["H", 1.0, 0.3333, 0.3269], ["Ga", 0.005, 0.5041, 0.0019], ["Ga", 0.1709, 0.837, 0.9995], ["Ga", 0.9993, 0.9971, 0.0008], ["Ga", 0.1656, 0.3319, 0.9987], ["Ga", 0.3349, 0.6657, 0.0008], ["Ga", 0.3342, 0.1664, 0.001], ["Ga", 0.503, 0.4999, 0.9997], ["Ga", 0.6668, 0.8355, 0.9997], ["Ga", 0.4998, 0.0031, 1.0], ["Ga", 0.6722, 0.3357, 0.9997], ["Ga", 0.836, 0.6681, 0.9995], ["Ga", 0.8368, 0.1683, 0.9995], ["N", 0.1717, 0.6717, 0.0137], ["N", 0.3347, 0.0021, 0.014], ["N", 0.1665, 0.1675, 0.0128], ["N", 0.3339, 0.4964, 0.0124], ["N", 0.5009, 0.8358, 0.013], ["N", 0.5039, 0.3343, 0.0128], ["N", 0.6681, 0.6675, 0.0126], ["N", 0.8344, 0.0017, 0.0132], ["N", 0.6701, 0.1683, 0.0126], ["N", 0.8349, 0.5022, 0.0134], ["N", 0.002, 0.8322, 0.0131], ["N", 0.0028, 0.3335, 0.0131], ["Ga", 0.1677, 0.6681, 0.0531], ["Ga", 0.3334, 0.9999, 0.0532], ["Ga", 0.1665, 0.1672, 0.0528], ["Ga", 0.3331, 0.4991, 0.0526], ["Ga", 0.5003, 0.8341, 0.0527], ["Ga", 0.5009, 0.3336, 0.0527], ["Ga", 0.6671, 0.6669, 0.0526], ["Ga", 0.8333, 0.0004, 0.0528], ["Ga", 0.6672, 0.1668, 0.0526], ["Ga", 0.8331, 0.5005, 0.053], ["Ga", 0.0004, 0.8328, 0.0528], ["Ga", 0.0005, 0.3328, 0.0529], ["N", 0.0, 0.5, 0.0661], ["N", 0.1667, 0.8333, 0.0661], ["N", 0.0, 0.0, 0.0661], ["N", 0.1667, 0.3333, 0.0661], ["N", 0.3333, 0.6667, 0.0661], ["N", 0.3333, 0.1667, 0.0661], ["N", 0.5, 0.5, 0.0661], ["N", 0.6667, 0.8333, 0.0661], ["N", 0.5, 0.0, 0.0661], ["N", 0.6667, 0.3333, 0.0661], ["N", 0.8333, 0.6667, 0.0661], ["N", 0.8333, 0.1667, 0.0661], ["Ga", 0.0, 0.5, 0.1061], ["Ga", 0.1667, 0.8333, 0.1061], ["Ga", 0.0, 0.0, 0.1061], ["Ga", 0.1667, 0.3333, 0.1061], ["Ga", 0.3333, 0.6667, 0.1061], ["Ga", 0.3333, 0.1667, 0.1061], ["Ga", 0.5, 0.5, 0.1061], ["Ga", 0.6667, 0.8333, 0.1061], ["Ga", 0.5, 0.0, 0.1061], ["Ga", 0.6667, 0.3333, 0.1061], ["Ga", 0.8333, 0.6667, 0.1061], ["Ga", 0.8333, 0.1667, 0.1061], ["N", 0.1667, 0.6667, 0.1191], ["N", 0.3333, 1.0, 0.1191], ["N", 0.1667, 0.1667, 0.1191], ["N", 0.3333, 0.5, 0.1191], ["N", 0.5, 0.8333, 0.1191], ["N", 0.5, 0.3333, 0.1191], ["N", 0.6667, 0.6667, 0.1191], ["N", 0.8333, 1.0, 0.1191], ["N", 0.6667, 0.1667, 0.1191], ["N", 0.8333, 0.5, 0.1191], ["N", 0.0, 0.8333, 0.1191], ["N", 1.0, 0.3333, 0.1191], ["Ga", 0.1667, 0.6667, 0.1591], ["Ga", 0.3333, 1.0, 0.1591], ["Ga", 0.1667, 0.1667, 0.1591], ["Ga", 0.3333, 0.5, 0.1591], ["Ga", 0.5, 0.8333, 0.1591], ["Ga", 0.5, 0.3333, 0.1591], ["Ga", 0.6667, 0.6667, 0.1591], ["Ga", 0.8333, 1.0, 0.1591], ["Ga", 0.6667, 0.1667, 0.1591], ["Ga", 0.8333, 0.5, 0.1591], ["Ga", 0.0, 0.8333, 0.1591], ["Ga", 1.0, 0.3333, 0.1591], ["N", 0.0, 0.5, 0.1722], ["N", 0.1667, 0.8333, 0.1722], ["N", 0.0, 0.0, 0.1722], ["N", 0.1667, 0.3333, 0.1722], ["N", 0.3333, 0.6667, 0.1722], ["N", 0.3333, 0.1667, 0.1722], ["N", 0.5, 0.5, 0.1722], ["N", 0.6667, 0.8333, 0.1722], ["N", 0.5, 0.0, 0.1722], ["N", 0.6667, 0.3333, 0.1722], ["N", 0.8333, 0.6667, 0.1722], ["N", 0.8333, 0.1667, 0.1722], ["Ga", 0.0, 0.5, 0.2121], ["Ga", 0.1667, 0.8333, 0.2121], ["Ga", 0.0, 0.0, 0.2121], ["Ga", 0.1667, 0.3333, 0.2121], ["Ga", 0.3333, 0.6667, 0.2121], ["Ga", 0.3333, 0.1667, 0.2121], ["Ga", 0.5, 0.5, 0.2121], ["Ga", 0.6667, 0.8333, 0.2121], ["Ga", 0.5, 0.0, 0.2121], ["Ga", 0.6667, 0.3333, 0.2121], ["Ga", 0.8333, 0.6667, 0.2121], ["Ga", 0.8333, 0.1667, 0.2121], ["N", 0.1667, 0.6667, 0.2252], ["N", 0.3333, 1.0, 0.2252], ["N", 0.1667, 0.1667, 0.2252], ["N", 0.3333, 0.5, 0.2252], ["N", 0.5, 0.8333, 0.2252], ["N", 0.5, 0.3333, 0.2252], ["N", 0.6667, 0.6667, 0.2252], ["N", 0.8333, 1.0, 0.2252], ["N", 0.6667, 0.1667, 0.2252], ["N", 0.8333, 0.5, 0.2252], ["N", 0.0, 0.8333, 0.2252], ["N", 1.0, 0.3333, 0.2252], ["H", 0.3333, 1.0, 0.246], ["H", 0.1667, 0.1667, 0.246], ["H", 0.3333, 0.5, 0.246], ["H", 0.5, 0.8333, 0.246], ["H", 0.6667, 0.6667, 0.246], ["H", 0.6667, 0.1667, 0.246], ["H", 0.8333, 0.5, 0.246], ["H", 0.0, 0.8333, 0.246], ["H", 1.0, 0.3333, 0.246], ["O", 0.1721, 0.0272, 0.9208], ["Zn", 0.8387, 0.4927, 0.6294], ["Zn", 0.0018, 0.1198, 0.7792], ["Zn", 0.8255, 0.6355, 0.6798], ["O", 0.2863, 0.9896, 0.8203], ["O", 0.6471, 0.8141, 0.6083], ["Ti", 0.5836, 0.3012, 0.6801], ["Zn", 0.4849, 0.7001, 0.7314], ["O", 0.8849, 0.3755, 0.7363], ["O", 0.6757, 0.8374, 0.9626], ["O", 0.2375, 0.6392, 0.8035], ["O", 0.5472, 0.1724, 0.7091], ["O", 0.8792, 0.6459, 0.7164], ["O", 0.6689, 0.3351, 0.6101], ["O", 0.9378, 0.459, 0.9143], ["Zn", 0.8645, 0.8319, 0.8901], ["Zn", 0.8052, 0.9882, 0.6247], ["O", 0.4701, 0.1979, 0.9173], ["Ti", 0.5121, 0.6285, 0.8877], ["Zn", 0.0974, 0.4863, 0.7795], ["O", 0.0966, 0.0549, 0.801], ["Ti", 0.2757, 0.0877, 0.7908], ["Zn", 0.3659, 0.0166, 0.6334], ["O", 0.1398, 0.6485, 0.7525], ["Zn", 0.8579, 0.5113, 0.9463], ["O", 0.2362, 0.1622, 0.7023], ["O", 0.4711, 0.818, 0.7603], ["O", 0.1908, 0.859, 0.962], ["O", 0.4844, 0.767, 0.8712], ["O", 0.3397, 0.6567, 0.9635], ["O", 0.3252, 0.506, 0.7226], ["O", 0.831, 0.0557, 0.7583], ["O", 0.9567, 0.7293, 0.9069], ["O", 0.4496, 0.23, 0.8025], ["O", 0.5849, 0.7808, 0.8172], ["Ti", 0.4773, 0.1028, 0.8287], ["O", 0.2727, 0.9116, 0.7114], ["Ti", 0.0116, 0.8483, 0.6322], ["Zn", 0.157, 0.1514, 0.6264], ["Zn", 0.4975, 0.3297, 0.6234], ["O", 0.5005, 0.5021, 0.6114], ["Zn", 0.9923, 0.3543, 0.9446], ["Zn", 0.6616, 0.1556, 0.9449], ["Zn", 0.9964, 0.5725, 0.724], ["O", 0.7514, 0.441, 0.6648], ["Zn", 0.8397, 0.9096, 0.7353], ["O", 0.3144, 0.8345, 0.6514], ["O", 0.9962, 0.9886, 0.9633], ["Zn", 0.3694, 0.3607, 0.6914], ["Zn", 0.6278, 0.0028, 0.7729], ["O", 0.0084, 0.5067, 0.9654], ["Zn", 0.4264, 0.6742, 0.793], ["O", 0.291, 0.458, 0.6672], ["O", 0.8697, 0.8233, 0.8508], ["O", 0.8514, 0.5207, 0.8608], ["Zn", 0.3429, 0.8152, 0.8824], ["O", 0.681, 0.3395, 0.9611], ["Zn", 0.8744, 0.5499, 0.8198], ["Ti", 0.9742, 0.5936, 0.8889], ["Zn", 0.646, 0.4443, 0.8535], ["O", 0.6729, 0.7049, 0.9078], ["Ti", 0.5809, 0.9091, 0.8418], ["O", 0.5549, 0.5493, 0.86], ["O", 0.8396, 0.6679, 0.961], ["O", 0.4354, 0.515, 0.778], ["Ti", 0.6849, 0.8502, 0.6846], ["O", 0.5681, 0.2492, 0.8532], ["Zn", 0.5162, 0.258, 0.7407], ["Zn", 0.6905, 0.5718, 0.7299], ["Zn", 0.7899, 0.0624, 0.8907], ["O", 0.6633, 0.4373, 0.7597], ["Zn", 0.4919, 0.8374, 0.6307], ["Ti", 0.2141, 0.0386, 0.7295], ["Zn", 0.6726, 0.6766, 0.9463], ["O", 0.6661, 0.9369, 0.6538], ["O", 0.4465, 0.307, 0.6603], ["O", 0.8421, 0.6812, 0.6127], ["Ti", 0.7758, 0.3569, 0.7656], ["O", 0.0818, 0.0102, 0.6544], ["O", 0.0542, 0.2806, 0.702], ["Zn", 0.2906, 0.3787, 0.7557], ["Zn", 0.6914, 0.7019, 0.8336], ["Zn", 0.0181, 0.8933, 0.8266], ["Zn", 0.5443, 0.4389, 0.7922], ["Zn", 0.0491, 0.1004, 0.6886], ["Zn", 0.833, 0.9933, 0.9456], ["Zn", 0.3475, 0.8139, 0.949], ["O", 0.1526, 0.675, 0.8721], ["O", 0.3303, 0.1513, 0.6111], ["O", 0.0105, 0.5328, 0.6123], ["O", 0.968, 0.9801, 0.609], ["Zn", 0.5094, 0.3327, 0.9464], ["O", 0.3432, 0.8995, 0.9155], ["Zn", 0.1774, 0.6875, 0.6274], ["O", 0.3329, 0.1765, 0.9635], ["O", 0.6957, 0.141, 0.9076], ["O", 0.3339, 0.6596, 0.6119], ["O", 0.1498, 0.8523, 0.6101], ["Zn", 0.6634, 0.6676, 0.6276], ["O", 0.8417, 0.1712, 0.9608], ["O", 0.4874, 0.0132, 0.9624], ["Ti", 0.3272, 0.0385, 0.9338], ["O", 0.6409, 0.18, 0.7649], ["O", 0.3205, 0.2015, 0.7541], ["Zn", 0.18, 0.7767, 0.6822], ["O", 0.5228, 0.8413, 0.6998], ["O", 0.0953, 0.3152, 0.766], ["O", 0.1581, 0.3272, 0.9587], ["O", 0.4988, 0.9936, 0.6087], ["Zn", 0.1437, 0.7604, 0.783], ["O", 0.7471, 0.015, 0.8537], ["O", 0.698, 0.543, 0.8162], ["O", 0.5487, 0.4077, 0.7084], ["O", 0.5702, 0.0239, 0.8115], ["Zn", 0.3216, 0.4883, 0.6286], ["O", 0.674, 0.7382, 0.7244], ["Zn", 0.0225, 0.8389, 0.9417], ["Zn", 0.562, 0.1568, 0.8869], ["O", 0.0387, 0.9748, 0.7381], ["O", 0.5073, 0.4971, 0.9609], ["Zn", 0.1702, 0.6817, 0.8347], ["O", 0.2556, 0.9496, 0.7654], ["O", 0.9046, 0.4324, 0.7938], ["O", 0.8186, 0.1581, 0.6109], ["O", 0.3679, 0.5116, 0.9077], ["O", 0.0093, 0.7339, 0.6589], ["Zn", 0.3175, 0.8254, 0.7426], ["Zn", 0.3348, 0.5008, 0.9452], ["Ti", 0.1892, 0.4624, 0.696], ["O", 0.7121, 0.7143, 0.6653], ["O", 0.0407, 0.7349, 0.8151], ["O", 0.1824, 0.3189, 0.6109], ["Zn", 0.1504, 0.1541, 0.9455], ["O", 0.8531, 0.9856, 0.6967], ["O", 0.5414, 0.129, 0.6581], ["Zn", 0.4899, 0.9945, 0.6919], ["Zn", 0.6644, 0.1595, 0.6279], ["Zn", 0.9416, 0.2351, 0.7354], ["O", 0.4595, 0.9813, 0.8587], ["O", 0.1264, 0.5857, 0.6936], ["O", 0.8966, 0.0017, 0.9091]]}, "definitions": "The barrier for holes is the channel's valence edge less the insulator's, and that for electrons is the insulator's conduction edge less the channel's. By our own rule, the glass's valence edge passes over one filled level for every 20 anions, which in oxides usually puts it 0.2 to 0.7 eV under the highest, and with nitrogen can put it further. Its conduction edge passes over up to as many empty levels that are spread over fewer than ten atoms.", "run_times": ["r²SCAN and HSE06 on the channel's crystal (4 atoms): 11 s on 16 vCPUs (Intel Xeon).", "melt, quench and vibrations of the glass with PET-MAD, 6 runs (132 atoms): 2,173 to 2,420 s each on 4 vCPUs (AMD EPYC).", "r²SCAN relaxation of the glass in the DFT code, 6 runs (132 atoms): 250 to 1,624 s each on 16 vCPUs (AMD EPYC, Intel Xeon).", "levels of the glass in the DFT code, once with HSE06 and twice with dielectric-dependent PBE0, 6 runs (132 atoms): 538 to 2,288 s each on 16 vCPUs (AMD EPYC, Intel Xeon).", "melt and quench of the insulator on the channel with PET-MAD, 10 runs (309 atoms): 741 to 1,540 s each on 16 vCPUs (AMD EPYC, Intel Xeon).", "r²SCAN relaxation of the stack in the DFT code, 10 runs (399 atoms): 475 to 1,483 s each on 16 vCPUs (AMD EPYC, Intel Xeon)."]}